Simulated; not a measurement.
{"formula": "Cs3AlGe2O7", "space_group": "C2/c", "property": "effective masses", "method": {"name": "r²SCAN without spin–orbit coupling or phonons, as the bare bands' conductivity masses, averaged over each edge's carriers at 300 K", "program": "The DFT code and BoltzTraP2 26.3.1", "known_error": "We have no test on bands as narrow as its holes', whose masses depend strongly on the functional, and whose real carriers often hop as small polarons, while in our tests the electrons' masses of 12 semiconductors were 8% off HSE06's."}, "notes": ["A carrier's mass is the harmonic mean over directions.", "The distance to the next band is the least at one k-point, among the states within 0.1 eV of the edge.", "Values are capped at 50 mₑ. A heavier mass is only rough, and the interpolation's noise can make it far too light.", "Coordinates of k are in the reciprocal axes of the conventional cell.", "The remaining notes are on the crystal's structure and ground state.", "The gap in r²SCAN is typically 20 to 30% too narrow, by our tests."], "structure": {"cell": {"a": 9.684, "b": 17.272, "c": 7.657, "beta": 126.72}, "sites": [["Cs", "4e", 0, 0.0125, 0.25], ["Cs", "8f", 0.2112, 0.1956, 0.7307], ["Al", "4e", 0, 0.4415, 0.25], ["Ge", "8f", 0.1618, 0.4009, 0.7388], ["O", "4e", 0, 0.6444, 0.25], ["O", "8f", 0.1005, 0.3788, 0.476], ["O", "8f", 0.1403, 0.1361, 0.0607], ["O", "8f", 0.158, 0.4979, 0.2661]], "relaxed_in": "r²SCAN", "starting_structure": "a measured one from the Crystallography Open Database"}, "values": {"electron_mass_mₑ": 0.43, "electron_masses_by_direction_mₑ": {"at 18° from c": 0.42, "along b": 0.43, "at 18° from the normal to the bc plane": 0.46}, "electron_density_of_states_mass_mₑ": 0.43, "effective_density_of_conduction_states_at_300_K_per_cm3": 7e+18, "conduction_bottom_at": "Γ", "distance_to_the_next_conduction_band_eV": 1.54, "hole_mass_mₑ": 19, "hole_masses_by_direction_mₑ": {"at 16° from the normal to the bc plane": 9.7, "along b": 25, "at 16° from c": "over 50"}, "hole_density_of_states_mass_mₑ": 17, "effective_density_of_valence_states_at_300_K_per_cm3": 1.8e+21, "valence_top_at": "zone-boundary point k = (0.5, 0.5, −0.5)", "distance_to_the_next_valence_band_eV": 0.0}, "ground_state": {"method": "r²SCAN", "program": "dft", "energy_above_hull_meV_per_atom": 0, "magnetic_order": "none"}, "notes_on_the_results": {"notes": ["The valence band comes within 0.02 eV of its top at Γ too.", "Holes, whose edge lies at the zone-boundary point k = (0.5, 0.5, −0.5): 9.73 mₑ at 16° from the normal to the bc plane, 25.2 along b and 57 at 16° from c, with a harmonic mean of 18.7. Their band comes within 0.02 eV of that edge at Γ, where the gap counts as direct. Their density-of-states mass, with all bands and valleys, is 17.1 mₑ. At the edge's own wavevector, the next band lies 0.04 eV lower. Among the states within 0.1 eV of the edge, that vertical distance falls to zero."]}, "run_times": {"this_property": ["r²SCAN single point with band energies, 5 runs (26 atoms, 3×3×3 k-mesh): from 17 s (bands at 40 k-points) to 47 s (bands at 320 k-points) on 16 vCPUs (AMD EPYC), summing to 2.8 min.", "BoltzTraP2, band interpolation and Boltzmann transport (26 atoms, 9 bands, 326 irreducible k-points): 6 s on 4 vCPUs (AMD EPYC).", "Together these used 45 vCPU-minutes."]}}